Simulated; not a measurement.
{"material": "amorphous Nb₄₀Hf₃₀La₂₀Ti₁₀ oxide", "nominal_atomic_percent": {"Hf": 9.68, "La": 6.45, "Nb": 12.9, "O": 67.74, "Ti": 3.23}, "how_its_cells_were_made": "The learned potential PET-MAD-S 1.6 cooled 6 melts of about 101 atoms (starting temperature 4000 to 4500 K) at 88 to 98 K/ps, with its pressure corrected to DFT's, to 45% of their starting temperature, and then to 300 K in a few ps. VASP, in r²SCAN+rVV10 without spin, then relaxed each glass's atoms and volume at 0 K. Springs kept the hot anions from pairing. So fast a quench leaves more disorder than a real glass has, and the composition may really crystallise or unmix.", "cells": 6, "density": {"method": "The volume that VASP's r²SCAN+rVV10 gave after the learned potential's quench.", "known_error": "It was 4% from the measured density (root mean square) in 45 oxide glasses and dense films.", "g_per_cm3": 6.22}, "thermal_conductivity": {"method": "Calculated by the harmonic theory of Allen and Feldman, in r²SCAN+rVV10 without spin, by our plane-wave PAW DFT code. That relaxed each cell's atoms again at its volume, to 0.003 eV/Å, and found its force constants by perturbation theory, at 500 eV and Γ. They were interpolated to 4×4×4 wavevectors, with the long-ranged forces of the Born charges. A mode's diffusivity sums its couplings to the others by the heat flux, and we gave that sum's delta function a Gaussian's standard deviation of 1 to 1.1 meV, which is four spacings of the lower half of the modes. The modes have Bose–Einstein statistics, and the structure is frozen at every temperature. Anharmonicity, the long free paths of sound waves, any electrons' heat and a film's interfaces are left out.", "known_error": "It usually reads low, and it failed its check on films. For about 55 bulk oxide glasses at room temperature, it gave a median 0.8 of the measured value, and 0.65 to 1.1 for eight in ten. About a quarter of those were measured as diffusivities, which we multiplied by our own heat capacities. For 19 oxide and nitride films the median was 0.8 too, but that range was 0.5 to 1.6, and it predicted the changes between one laboratory's films no better than assuming none. In–Zn and In–Ga–Zn oxides read 0.45 to 0.75, and no oxide of Hf or Zr could be checked. Other temperatures are nearly unchecked, and the cold values can be much lower still, as Si₃N₄'s was at 100 K.", "numerical_tests": "In tests on three to fourteen oxide cells each, other k-points, a higher cutoff or HSE06 moved the value at 300 K by under 2%. Twice the atoms moved Al₂O₃'s by 2%, and SiO₂'s by −1 ± 8%. VASP's force constants, with our own sum, agreed within 3% in two cells.", "cautions": ["Some of these results are doubtful; see the notes after them."], "at_300_k_w_per_m_k": 0.765, "its_standard_error_over_the_cells": 0.009, "by_cell_at_300_k_w_per_m_k": {"1": 0.757, "2": 0.794, "3": 0.752, "4": 0.78, "5": 0.774, "6": 0.735}, "thermal_diffusivity_at_300_k_mm2_per_s": 0.33, "by_temperature_w_per_m_k": {"100 K": 0.385, "150 K": 0.527, "200 K": 0.632, "250 K": 0.709, "300 K": 0.765, "400 K": 0.837, "500 K": 0.877, "600 K": 0.901}, "notes_on_the_results": {"cautions": ["In cells 1 and 3, some interpolated modes away from Γ are imaginary, and are left out."]}}, "minimum_thermal_conductivity": {"method": "Cahill and Pohl's formula, for comparison, with the speeds of sound from Voigt's averages of VASP's r²SCAN+rVV10 elastic constants. For those a learned potential proposed how the ions follow a strain.", "known_error": "For about 75 oxides and nitrides, the value at 300 K was a median 1.0 times the measured one, and 0.7 to 1.6 for eight in ten. Such cells' Young's moduli average about a fifth under the measured ones, so the speeds are probably a tenth low.", "longitudinal_and_transverse_speeds_km_per_s": [4.76, 2.41], "at_300_k_w_per_m_k": 0.85, "at_high_temperature_w_per_m_k": 0.94}, "thermodynamics": {"method": "Our harmonic sums over the same r²SCAN+rVV10 modes of our DFT code, at constant volume.", "known_error": "They weren't checked against measurements. They leave out anharmonicity, expansion, the glass transition and the configurational entropy.", "heat_capacity_j_per_g_k": {"100 K": 0.16, "150 K": 0.237, "200 K": 0.296, "250 K": 0.34, "300 K": 0.373, "400 K": 0.415, "500 K": 0.438, "600 K": 0.453}, "vibrational_entropy_at_300_k_j_per_k_and_mole_of_atoms": 20.5, "zero_point_energy_mev_per_atom": 67.6}, "vibrations": {"method": "Our sums over the same harmonic r²SCAN+rVV10 modes and Allen–Feldman diffusivities of our DFT code, with the cells pooled. A participation ratio is 1 where all atoms share a mode's energy equally.", "known_error": "They weren't checked against measurements. In four cells of various glasses, VASP's wavenumbers agreed within about 5 cm⁻¹ (root mean square). So small a cell describes the lowest band poorly, and overstates a localised mode's participation ratio.", "columns": ["per cent of the modes", "their mean diffusivity in mm²/s", "per cent of the conductivity at 300 K", "their mean participation ratio at Γ", "per cent of the infrared intensity at Γ, by the Born charges of every cell"], "by_wavenumber_per_cm": {"0 to 50": [2.2, 0.79, 7.0, 0.18, 0.2], "50 to 100": [8.0, 0.469, 14.9, 0.23, 0.9], "100 to 150": [9.4, 0.389, 14.1, 0.3, 2.7], "150 to 200": [9.4, 0.32, 11.3, 0.39, 4.7], "200 to 250": [8.9, 0.281, 9.0, 0.41, 5.8], "250 to 300": [8.0, 0.283, 7.8, 0.4, 9.1], "300 to 350": [7.5, 0.281, 6.9, 0.38, 8.8], "350 to 400": [6.7, 0.281, 5.8, 0.35, 10.0], "400 to 450": [6.9, 0.264, 5.2, 0.33, 10.2], "450 to 500": [6.2, 0.264, 4.3, 0.28, 9.8], "500 to 550": [5.2, 0.26, 3.3, 0.26, 8.5], "550 to 600": [4.8, 0.281, 2.9, 0.25, 8.8], "600 to 650": [4.3, 0.291, 2.5, 0.24, 6.7], "650 to 700": [3.0, 0.321, 1.7, 0.26, 4.6], "700 to 750": [2.3, 0.357, 1.3, 0.26, 3.2], "750 to 800": [2.5, 0.305, 1.1, 0.21, 2.3], "800 to 850": [2.5, 0.187, 0.6, 0.15, 2.1], "850 to 900": [1.7, 0.126, 0.2, 0.07, 1.4], "900 to 950": [0.4, 0.084, 0.0, 0.05, 0.3]}}, "dielectric_response": {"method": "Perturbation theory in r²SCAN+rVV10 by our DFT code, on a shifted 2×2×2 mesh, with the ions' part from the harmonic modes at Γ. One soft mode can dominate that part in a cell, so these are medians over every cell.", "known_error": "These weren't themselves checked against measurements. In 356 oxide cells both constants were a median 2% above those of a method in VASP, whose static constant erred by about 25% against measured oxides. That one was 1.6 to 1.8 times too high for five of nine films with much La or Zr, and only 0.4 to 0.6 of the four highest measured constants, those of Nb₂O₅, SrTa₂O₆, LaLuO₃ and a bismuth borate.", "electronic_dielectric_constant": 4.53, "static_dielectric_constant": 23.2, "mean_born_charges_e": {"Hf": 5.21, "La": 4.45, "Nb": 5.84, "O": -2.5, "Ti": 4.81}}, "run_times": ["r²SCAN+rVV10 relaxation, perturbation theory with a field and Allen–Feldman sums in our DFT code, 6 runs (97 to 102 atoms): 695 to 1,058 s each on 16 vCPUs (AMD EPYC, Intel Xeon)."]}